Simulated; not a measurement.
{"formula": "CsFe2Br8", "space_group": "C2/m", "property": "band gap", "method": {"name": "HSE06, without phonons or spin–orbit coupling", "program": "dft", "known_error": "In our tests HSE06 left no gap in two magnets that are measured to have one of about 1 eV or more."}, "notes": ["The calculation keeps the crystal's symmetry, so it could miss a gap that needs orbitals or charges to order, or atoms to pair.", "The remaining notes are on the crystal's structure and ground state.", "r²SCAN+U+rVV10 can choose the wrong magnetic order, or give one to a crystal that really has none."], "caution": "The crystal's structure or ground state is in some doubt; see the notes after the results.", "values": {"band_gap_eV": 0.0, "sizes_of_the_largest_moments_within_atomic_spheres_μB": {"Fe": 3.87, "Br": 0.15}}, "structure": {"cell": {"a": 13.738, "b": 6.657, "c": 9.164, "beta": 112.11}, "sites": [["Cs", "2a", 0, 0, 0], ["Fe", "4i", 0.1996, 0, 0.6707], ["Br", "4i", 0.1808, 0, 0.4086], ["Br", "4i", 0.376, 0, 0.842], ["Br", "8j", 0.107, 0.263, 0.7324]], "relaxed_in": "r²SCAN+U+rVV10 (U = 2.5 eV on Fe)", "starting_structure": "a calculated one from the Alexandria database"}, "ground_state": {"method": "r²SCAN+U+rVV10", "program": "dft", "energy_above_hull_meV_per_atom": 97, "band_gap_eV": 0.0, "magnetic_order": "antiferromagnetic"}, "notes_on_the_results": {"notes": ["The remaining notes are on the crystal's structure and ground state.", "The crystal's relaxation moved far from the starting structure.", "The ground state's Fermi level lies about 0.6 eV below a gap of about 1.2 eV, with 2 holes between them for every 22 atoms.", "The crystal comes out as a metal with its U, which suits insulators: a U favours moments, and an order of charges or orbitals that would open a gap can be missed."]}, "run_times": {"this_property": ["HSE06 single point with band energies, 2 runs (22 atoms, 18 k-points, bands at 9 k-points, spin-polarised): 63 to 80 s each on 32 vCPUs (Intel Xeon).", "PBEsol+U single point, 2 runs (22 atoms, 9 k-points, spin-polarised): 13 to 18 s each on 4 vCPUs (Intel Xeon).", "PBEsol+U search for the lowest filling of the orbitals (22 atoms, 9 k-points, spin-polarised, light settings): 1.7 min on 4 vCPUs (Intel Xeon).", "Together these used 85 vCPU-minutes."]}}